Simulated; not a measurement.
{"material": "amorphous SiO₂/largely crystalline HfO₂ with an oxide layer of Th, at 3.6×10¹⁴ cations/cm²", "family": "thinner and thicker dipole layers between amorphous silica and largely crystalline hafnia", "design": {"dopant": "Th", "codopant": null, "share": 50, "cations": 4}, "added_cations_1e14_per_cm2": {"Th": 3.63}, "method": "Learned potentials made this structure. NEP89 quenched the two films, and PET-MAD relaxed them, and then, with every mass set to 25 u, melted the middle of the stack at 5000 K, held it at 3200 K for 4.5 ps, cooled it to 1400 K in 9 ps and then to 100 K, and relaxed it. r²SCAN at 500 eV (PAW, Γ point, dipole correction) then relaxed it for up to 12 steps, towards 0.12 eV/Å. Atoms tagged 0 stayed where the potentials put them, and those tagged 2 moved as one body. The undoped stacks' and crystalline oxides' values were calculated beforehand in the DFT code, with the same PAW files. A threshold shift is the vacuum step of a blank, which is the same stack with a layer of HfO₂, less this stack's. The blank's layer has as many cations as this one. What HSE06 adds to the blank is taken from a blank with eight. No cell was tested for whether bonds still join the silica to the hafnia.", "check_against_measurements": "At this dose the method failed its check. With La, Al and Y, mean shifts from the blank were 0.165 V off, where predicting no shift gives 0.166, though the three came out in the measured order. From the stack with no layer, which wasn't the check's zero, they were 0.05 V off. The measured values were interpolated or scaled from other doses, and the other elements and quantities are unchecked at this one. No measured shift was compared for Th.", "limits": "There is no silicon channel, gate metal or fixed charge, and the layer was put at the interface by hand. The potentials have no explicit long-range electrostatics. PET-MAD's energies favour large dipoles more than r²SCAN's do, so it probably exaggerates differences between layers. The slab's free faces can set its gap. The melt's height is fixed by an assumed volume for each oxide, which the added thickness mostly repeats.", "note": "This is one small glass. Its step scatters from glass to glass by 0.6 to 1.2 V, depending on the layer, so only the mean of many is a prediction. A state's shares are as the DFT code divides it among the atoms, and another division would give other shares.", "zero_of_the_shifts": "The blank only adds HfO₂ to HfO₂, which should shift nothing, yet its vacuum step lies 0.21 ± 0.05 V from that of the stack with no layer, for an unknown cause. So the zero of these shifts is unsure by about that much, and those from the blank were mostly more negative than the measured ones.", "threshold_shift_of_all_cells_V": {"mean": -0.391, "standard_error": 0.071, "cells": 128, "mean_from_the_stack_with_no_layer": -0.178}, "r2SCAN": {"vacuum_step_hafnia_less_silica_eV": -1.596, "slab_gap_eV": 4.086, "highest_filled_state_shares": {"O": 0.94, "Si": 0.03, "Hf": 0.01, "Th": 0.02}, "lowest_empty_state_shares": {"O": 0.39, "Si": 0.0, "Hf": 0.6, "Th": 0.01}, "threshold_shift_V": -0.286, "largest_force_left_eV_per_angstrom": 0.09, "dopants": {"Th": {"effective_coordination_number": 5.69, "oxygen_bond_angstrom": 2.352, "share_of_its_oxygens_on_Si": 0.43, "share_of_its_oxygens_on_Hf": 0.7}}, "Si_O_Si_bridges": 42, "oxygens_on_one_Si": 12, "O_O_bonds": 0}, "structure_from_the_learned_potentials": {"cell_angstrom": [10.5, 10.5, 28.0], "elements": "O O Si O O O O Si O O O Si O O O Si O Si Si O O O O O O O Si O Si Si O O O Si O O Si O Si O Si O O O O Si O O Si O Si O O O O Si O O Si O O Si Si O O Si Si O Si Si O O O Hf O Hf O Hf Hf Hf Hf Hf O O O O O Hf O O O O O O O Hf O Hf O Hf O Hf O O Hf O Hf O Hf O O O Hf O O O O Hf O O O O O Hf O Hf Hf O O O Hf O Hf O O O O Hf O Hf O O O O O O O O Th O Th O O Th Th O", "tags": "011101100111100111110100110110010101000001100110000011000111101100001101111222121222221211121211222122211122121111222122121211211211111122222121111111111111", "positions_angstrom": [[8.967, 6.445, 8.328], [5.242, 4.272, 14.159], [2.765, 3.408, 11.738], [5.078, 6.831, 9.827], [9.405, 0.626, 8.214], [10.218, 0.477, 13.643], [9.261, 4.911, 10.46], [9.169, 3.607, 6.459], [5.308, 5.463, 5.5], [5.856, 6.198, 12.253], [1.719, 5.809, 13.95], [9.988, 7.75, 14.242], [3.582, 8.31, 12.252], [7.286, 8.563, 8.091], [1.901, 3.538, 7.741], [0.252, 10.03, 12.408], [7.961, 0.236, 10.284], [2.036, 4.372, 9.131], [9.391, 10.371, 9.656], [2.794, 9.639, 9.944], [4.008, 9.13, 7.58], [3.628, 4.731, 9.267], [6.119, 5.39, 7.933], [0.86, 5.498, 9.001], [7.587, 0.771, 12.863], [8.802, 2.527, 11.328], [3.455, 10.267, 8.576], [0.576, 3.809, 15.214], [3.13, 9.642, 11.547], [6.698, 5.622, 6.381], [3.082, 10.198, 5.418], [10.412, 0.068, 10.917], [2.336, 0.606, 7.752], [7.661, 1.384, 11.39], [7.866, 4.524, 6.034], [2.257, 2.692, 13.097], [9.377, 0.523, 6.587], [7.292, 7.122, 6.025], [1.704, 3.716, 6.138], [3.676, 7.601, 5.285], [1.979, 0.696, 6.157], [1.876, 10.245, 12.468], [6.209, 8.64, 11.612], [3.804, 6.419, 7.465], [4.608, 0.813, 9.099], [4.676, 5.367, 13.098], [6.236, 1.974, 10.917], [8.884, 2.026, 6.134], [8.414, 7.812, 9.002], [9.402, 3.874, 8.044], [4.685, 5.792, 8.656], [0.396, 0.261, 6.009], [1.661, 3.692, 10.562], [3.571, 4.768, 12.113], [2.661, 4.949, 5.575], [9.754, 5.168, 8.949], [0.123, 4.007, 5.776], [10.468, 4.126, 12.682], [0.406, 4.92, 14.012], [6.897, 10.169, 15.188], [7.669, 7.156, 10.296], [7.172, 8.71, 6.458], [9.075, 4.055, 11.811], [3.748, 2.474, 10.903], [8.358, 9.813, 6.088], [4.127, 9.036, 5.964], [3.829, 6.07, 5.882], [2.122, 2.226, 5.581], [6.196, 7.187, 10.945], [4.8, 1.335, 10.64], [5.762, 9.239, 5.792], [9.614, 8.798, 9.339], [7.472, 7.033, 17.935], [8.277, 0.992, 14.717], [5.779, 4.863, 16.835], [3.877, 9.569, 21.18], [0.376, 5.688, 22.66], [2.124, 1.733, 22.284], [1.824, 1.004, 18.656], [7.373, 4.325, 21.19], [5.802, 5.847, 18.576], [2.126, 6.985, 22.288], [9.116, 5.735, 20.709], [7.378, 8.133, 22.715], [9.113, 0.485, 20.697], [0.375, 8.131, 22.711], [0.492, 9.852, 19.059], [0.375, 4.322, 21.186], [3.629, 10.345, 18.801], [3.593, 1.107, 15.598], [7.392, 9.763, 19.156], [5.628, 8.455, 20.9], [5.58, 9.585, 17.229], [2.124, 5.734, 20.705], [4.309, 7.188, 18.756], [3.647, 9.864, 16.697], [7.373, 2.88, 22.713], [7.375, 9.571, 21.181], [9.122, 3.209, 20.897], [0.507, 8.708, 17.31], [9.124, 8.455, 20.896], [0.374, 9.57, 21.182], [7.37, 0.438, 22.655], [1.613, 10.483, 16.877], [2.635, 6.999, 15.251], [2.486, 8.047, 17.21], [9.121, 1.734, 22.283], [5.624, 3.208, 20.899], [8.965, 0.476, 18.569], [5.627, 5.737, 20.707], [4.724, 2.116, 17.988], [8.718, 8.376, 14.919], [10.439, 3.286, 17.205], [0.288, 7.033, 18.326], [3.877, 0.435, 22.654], [2.127, 3.206, 20.894], [0.376, 2.878, 22.706], [9.09, 5.785, 18.58], [5.622, 0.486, 20.695], [3.876, 8.13, 22.711], [7.415, 4.692, 19.158], [2.126, 8.455, 20.896], [9.859, 1.608, 16.108], [5.627, 6.984, 22.293], [3.591, 8.849, 15.01], [5.814, 0.582, 18.614], [5.623, 1.731, 22.284], [10.346, 8.484, 12.81], [3.888, 4.658, 18.939], [0.367, 0.438, 22.653], [7.322, 8.586, 16.472], [9.046, 4.747, 16.852], [2.611, 6.288, 18.568], [7.462, 1.582, 18.056], [4.194, 6.568, 14.087], [7.514, 2.731, 15.093], [7.372, 5.688, 22.671], [9.124, 6.986, 22.292], [3.872, 2.878, 22.713], [3.875, 4.322, 21.187], [2.122, 0.483, 20.701], [10.474, 1.862, 18.733], [3.875, 5.688, 22.662], [0.196, 4.473, 18.945], [4.408, 0.177, 11.746], [2.747, 5.525, 16.668], [9.134, 9.507, 17.159], [6.421, 7.315, 15.26], [1.494, 1.54, 14.794], [0.746, 8.014, 15.288], [4.098, 3.465, 16.519], [9.732, 6.102, 14.244], [7.942, 4.544, 12.827], [5.435, 8.686, 13.601], [7.369, 4.892, 14.942], [1.926, 2.615, 17.238]]}, "structure_after_r2SCAN": {"cell_angstrom": [10.5, 10.5, 28.0], "elements": "O O Si O O O O Si O O O Si O O O Si O Si Si O O O O O O O Si O Si Si O O O Si O O Si O Si O Si O O O O Si O O Si O Si O O O O Si O O Si O O Si Si O O Si Si O Si Si O O O Hf O Hf O Hf Hf Hf Hf Hf O O O O O Hf O O O O O O O Hf O Hf O Hf O Hf O O Hf O Hf O Hf O O O Hf O O O O Hf O O O O O Hf O Hf Hf O O O Hf O Hf O O O O Hf O Hf O O O O O O O O Th O Th O O Th Th O", "tags": "011101100111100111110100110110010101000001100110000011000111101100001101111222121222221211121211222122211122121111222122121211211211111122222121111111111111", "positions_angstrom": [[8.967, 6.445, 8.328], [5.209, 4.44, 14.067], [2.855, 3.578, 11.698], [5.061, 6.842, 9.812], [9.405, 0.626, 8.214], [10.19, 0.717, 13.53], [9.22, 4.912, 10.425], [9.169, 3.607, 6.459], [5.308, 5.463, 5.5], [5.872, 6.417, 12.266], [1.659, 6.148, 13.74], [9.909, 8.043, 14.09], [3.544, 8.44, 12.284], [7.286, 8.563, 8.091], [1.901, 3.538, 7.741], [0.256, 10.251, 12.322], [8.014, 0.248, 10.316], [2.039, 4.383, 9.116], [9.416, 10.389, 9.641], [2.782, 9.674, 9.949], [4.008, 9.13, 7.58], [3.632, 4.724, 9.24], [6.119, 5.39, 7.933], [0.86, 5.498, 9.001], [7.468, 0.762, 12.827], [8.79, 2.566, 11.456], [3.455, 10.267, 8.576], [0.591, 4.154, 15.109], [3.103, 9.755, 11.546], [6.698, 5.622, 6.381], [3.082, 10.198, 5.418], [10.499, 0.231, 10.801], [2.336, 0.606, 7.752], [7.655, 1.414, 11.378], [7.866, 4.524, 6.034], [2.375, 2.962, 13.107], [9.377, 0.523, 6.587], [7.292, 7.122, 6.025], [1.704, 3.716, 6.138], [3.676, 7.601, 5.285], [1.979, 0.696, 6.157], [1.877, 10.436, 12.454], [6.122, 8.806, 11.4], [3.804, 6.419, 7.465], [4.608, 0.813, 9.099], [4.661, 5.579, 13.045], [6.279, 2.018, 10.81], [8.884, 2.026, 6.134], [8.414, 7.812, 9.002], [9.402, 3.874, 8.044], [4.685, 5.792, 8.656], [0.396, 0.261, 6.009], [1.694, 3.719, 10.561], [3.596, 4.998, 12.001], [2.661, 4.949, 5.575], [9.754, 5.168, 8.949], [0.123, 4.007, 5.776], [10.427, 4.289, 12.654], [0.378, 5.222, 13.884], [6.817, 10.53, 15.164], [7.672, 7.186, 10.308], [7.172, 8.71, 6.458], [9.029, 4.137, 11.807], [3.858, 2.624, 10.912], [8.358, 9.813, 6.088], [4.127, 9.036, 5.964], [3.829, 6.07, 5.882], [2.122, 2.226, 5.581], [6.177, 7.3, 10.884], [4.817, 1.415, 10.602], [5.762, 9.239, 5.792], [9.608, 8.806, 9.366], [7.468, 7.422, 17.811], [8.267, 1.224, 14.629], [5.789, 5.177, 16.666], [3.876, 10.031, 20.968], [0.374, 6.15, 22.448], [2.123, 2.195, 22.071], [1.857, 1.393, 18.453], [7.371, 4.787, 20.978], [5.776, 6.233, 18.372], [2.124, 7.447, 22.076], [9.114, 6.198, 20.496], [7.376, 8.595, 22.502], [9.112, 0.947, 20.484], [0.374, 8.593, 22.498], [0.474, 10.266, 18.847], [0.374, 4.784, 20.973], [3.609, 10.672, 18.652], [3.584, 1.415, 15.482], [7.439, 10.207, 18.937], [5.627, 8.917, 20.687], [5.561, 9.922, 17.151], [2.123, 6.196, 20.492], [4.298, 7.581, 18.492], [3.657, 10.152, 16.554], [7.371, 3.342, 22.5], [7.373, 10.033, 20.968], [9.12, 3.671, 20.684], [0.48, 9.09, 17.126], [9.123, 8.917, 20.684], [0.373, 10.032, 20.969], [7.368, 0.9, 22.442], [1.616, 10.821, 16.686], [2.597, 7.338, 15.041], [2.438, 8.391, 17.004], [9.119, 2.197, 22.07], [5.622, 3.671, 20.686], [8.991, 0.925, 18.31], [5.625, 6.199, 20.494], [4.637, 2.502, 17.885], [8.624, 8.718, 14.694], [10.447, 3.681, 17.059], [0.253, 7.445, 18.166], [3.875, 0.897, 22.441], [2.125, 3.668, 20.681], [0.374, 3.34, 22.493], [9.074, 6.189, 18.386], [5.621, 0.948, 20.482], [3.874, 8.592, 22.498], [7.409, 5.092, 18.959], [2.124, 8.918, 20.684], [9.838, 1.919, 16.062], [5.625, 7.446, 22.08], [3.664, 9.133, 14.871], [5.821, 1.005, 18.411], [5.622, 2.193, 22.071], [10.298, 8.712, 12.641], [3.876, 5.075, 18.752], [0.366, 0.9, 22.441], [7.296, 8.95, 16.374], [9.029, 5.115, 16.675], [2.583, 6.678, 18.354], [7.452, 2.006, 17.824], [4.21, 6.732, 14.085], [7.585, 2.997, 14.882], [7.37, 6.15, 22.458], [9.122, 7.448, 22.08], [3.87, 3.34, 22.5], [3.874, 4.784, 20.975], [2.121, 0.945, 20.488], [10.518, 2.28, 18.604], [3.874, 6.15, 22.45], [0.218, 4.902, 18.745], [4.38, 0.299, 11.735], [2.674, 5.867, 16.472], [9.126, 9.898, 16.909], [6.41, 7.656, 15.183], [1.457, 1.797, 14.702], [0.669, 8.34, 15.119], [4.053, 3.828, 16.34], [9.678, 6.389, 14.102], [7.888, 4.741, 12.731], [5.511, 8.959, 13.47], [7.346, 5.172, 14.83], [1.922, 2.962, 17.04]]}, "run_times": ["melt and quench of 2 cells with the learned potential PET-MAD, 64 runs (156 atoms): 2,173 to 4,870 s each on 4 vCPUs (AMD EPYC, Intel Xeon).", "r²SCAN relaxation, 128 runs (156 atoms): 116 to 802 s each on 16 vCPUs (AMD EPYC, Intel Xeon).", "HSE06 single point, 4 runs (156 atoms): 356 to 681 s each on 16 vCPUs (AMD EPYC, Intel Xeon)."]}